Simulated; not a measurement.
{"formula": "CaAc2NpO6", "space_group": "P2_1/c", "property": "relaxed structure and formation energy", "method": {"name": "r²SCAN+U (U = 1 eV on Np)", "program": "dft", "known_error": "On 18 oxides and halides of Np and Pu in our tests, each left out of the fit of its elements' energies, it missed measured formation enthalpies by 0.04 eV per atom on average, but, partly against estimated enthalpies, it put some halides 0.05 to 0.27 too low."}, "notes": ["A learned potential took the relaxation's first steps, and DFT finished it. No distortion of lower symmetry was looked for, except any that an order of spins or orbitals brings, so the crystal may be unstable against one.", "The values with spin–orbit coupling rest on a further run, with no atom moved and the spins started along c. All the others leave it out.", "The hull is built from a list of measured and predicted phases of these elements, in the same method. Most of those were relaxed by a learned potential and then loosely by DFT, which in a few left the potential's cell as it was.", "The energies of the metals with a U, and of O₂, F₂ and Cl₂, each have a shift that is fitted to measured formation enthalpies.", "A label such as O1 counts that element's sites, in the structure's order.", "The formation energy is relative to fcc Ca, fcc Ac, Np's fitted energy and O₂'s fitted energy.", "Our list of phases has no other structure of this formula, so none was compared.", "The moments on neptunium are the spins alone, without the orbital moment, which opposes the spin and is usually as large or larger. The real moments on neptunium, and their order, may be quite different, or they may vanish.", "Actinium and neptunium have no stable isotopes, so this crystal is radioactive.", "The formation energy isn't corrected for spin–orbit coupling.", "In our tests on NpO₂ and PuO₂, the gap in r²SCAN+U was 0.9 to 1.4 eV too narrow (against the measured gaps in McCleskey et al., J. Appl. Phys. 113, 013515, 2013).", "With spin–orbit coupling a gap in r²SCAN+U is usually too narrow, so it needn't be nearer the real one than the gap without.", "r²SCAN+U can choose the wrong magnetic order, or give one to a crystal that really has none."], "caution": "Some of these results are doubtful; see the notes after them.", "values": {"formation_energy_eV_per_atom": -3.595, "energy_above_hull_meV_per_atom": 31, "band_gap_eV": 2.5, "gap_is_direct": false, "least_direct_gap_eV": 2.56, "density_g_per_cm3": 8.36, "volume_Å3_per_atom": 16.43, "magnetic_order": "ferromagnetic", "kind_of_order_is_decided_in_this_method": false, "net_moment_μB_per_formula_unit": 3.0, "band_gap_with_spin_orbit_eV": 2.39, "dimensions_of_bonding": 3, "is_polar": false, "nearest_neighbours_Å": {"Np–O": 2.23, "Ca–O": 2.34, "Ac–O": 2.47}, "neighbours": {"Ca": "6 O (4 at 2.34 and 2 at 2.39 Å) [CaO₆ octahedron, angles 86 to 94°]", "Ac": "8 O at 2.47 to 3.24 Å [1 more O at 3.73 Å]", "Np": "6 O (2 at 2.23 and 4 at 2.26 Å) [NpO₆ octahedron]", "O1": "1 Np at 2.23 Å, 1 Ca at 2.34 Å and 3 Ac (1 at 2.49, 1 at 2.88 and 1 at 3.10 Å)", "O2": "1 Np at 2.26 Å, 1 Ca at 2.34 Å and 3 Ac (1 at 2.49, 1 at 2.80 and 1 at 3.24 Å)", "O3": "1 Np at 2.26 Å, 1 Ca at 2.39 Å and 2 Ac at 2.47 and 2.60 Å"}, "shortest_distances_of_other_pairs_Å": {"Ca–Ac": 3.54, "Ac–Np": 3.57}, "lowest_mixture_of_other_formulas": [{"formula": "Ac2Np2O7", "space_group": "Fd-3m", "share_of_atoms": 0.55, "formation_energy_eV_per_atom": -3.719, "structure_is_from": "Alexandria"}, {"formula": "Ac2O3", "space_group": "P-3m1", "share_of_atoms": 0.25, "formation_energy_eV_per_atom": -3.688, "structure_is_from": "the Materials Project"}, {"formula": "CaO", "space_group": "Fm-3m", "share_of_atoms": 0.2, "formation_energy_eV_per_atom": -3.293, "structure_is_from": "the Materials Project"}], "energy_above_that_mixture_meV_per_atom": 31}, "structure": {"cell": {"a": 6.05, "b": 6.23, "c": 10.571, "beta": 124.45}, "sites": [["Ca", "2a", 0, 0, 0], ["Ac", "4e", 0.2319, 0.05, 0.7474], ["Np", "2d", 0.5, 0, 0.5], ["O", "4e", 0.1416, 0.191, 0.4398], ["O", "4e", 0.237, 0.7064, 0.4296], ["O", "4e", 0.3786, 0.0543, 0.2567]], "relaxed_in": "r²SCAN+U (U = 1 eV on Np)", "before_relaxation": {"source": "a calculated one from the Alexandria database", "space_group": "P2_1/c", "cell": {"a": 6.056, "b": 6.246, "c": 10.63, "beta": 124.46}, "sites": [["Ca", "2a", 0, 0, 0], ["Ac", "4e", 0.2324, 0.0506, 0.7478], ["Np", "2d", 0.5, 0, 0.5], ["O", "4e", 0.1454, 0.1902, 0.4398], ["O", "4e", 0.2365, 0.7078, 0.4284], ["O", "4e", 0.3808, 0.0558, 0.2581]]}}, "notes_on_the_results": {"notes": ["The lowest orders that were compared lie within 1 meV per magnetic atom of each other, so in this method the crystal would order only below about 10 K, if at all, unless other pairs of spins couple more strongly.", "Through its 6 O, Ca shares faces with 2 Ac, edges with 4 Ac, and corners with 2 Ac and 6 Np. Through its 8 O, Ac shares faces with 1 Ca and 1 Np, edges with 2 Ca, 4 Ac and 2 Np, and corners with 1 Ca, 6 Ac and 1 Np. Through its 6 O, Np shares faces with 2 Ac, edges with 4 Ac, and corners with 6 Ca and 2 Ac.", "The magnetic order is undecided, since the lowest states are too close to rank with confidence.", "The gap depends on the order: in r²SCAN+U and on the same k-points, another state, with opposed spins and no net moment, has a gap that is 0.10 eV wider.", "Occupations of the f shells' natural orbitals, out of 1 for each spin, with U = 1 eV on Np: Np, majority 1.00, 0.99 × 2, 0.15, 0.14, 0.13, 0.00 and minority 0.11, 0.10 × 2, 0.04, 0.03 × 2, 0.00. These 5f orbitals are found without spin–orbit coupling, which would mix them, so the real states are combinations of them.", "The electrons with a U may settle in several states, and this is the lowest that a search found in this cell.", "The band gap is indirect, from Γ to the zone-boundary point k = (0.5, 0, 0). Both edges of the gap belong to the majority spin. The least direct gap within one spin lies at the zone-boundary point k = (0.5, 0, 0). Here k is in the reciprocal axes of the conventional cell."]}, "run_times": {"relaxation_and_ground_state": ["The learned potential PET-OMat, first guess at the structure, which DFT may not use (20 atoms): 7 s on 4 vCPUs (Intel Xeon).", "r²SCAN+U single point, 8 runs (20 atoms): from 33 s (18 k-points, spin-polarised, light settings) to 4.0 min (36 k-points, spin-polarised) on 4 vCPUs (Intel Xeon), summing to 15 min.", "r²SCAN+U single point, 11 runs (spin-polarised): from 7 s (20 atoms, 24 k-points, light settings) to 4.5 min (40 atoms, 60 k-points) on 16 vCPUs, summing to 15 min.", "r²SCAN+U search for the lowest filling of the orbitals, 2 runs (20 atoms, 8 k-points, spin-polarised, light settings): 23 to 85 s each on 4 vCPUs (Intel Xeon).", "r²SCAN+U relaxation (20 atoms, 36 k-points, spin-polarised, 7 steps): 95 s on 16 vCPUs (AMD EPYC).", "r²SCAN+U single point with band energies, 3 runs (20 atoms, spin-polarised): from 38 s (120 k-points, bands at 39 k-points) to 2.0 min (120 k-points, bands at 78 k-points) on 16 vCPUs, summing to 3.3 min.", "r²SCAN+U+SOC single point with band energies, 2 runs (20 atoms, 24 k-points): 5.8 min (bands at 16 k-points) and 27 min (with a search for the band edges over many further k-points) on 16 vCPUs (Intel Xeon).", "Together these used 15 vCPU-hours."]}}